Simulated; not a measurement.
{"formula": "La3Cu3Bi4", "space_group": "I-43d", "property": "spin–orbit splittings at the band edges", "method": {"name": "r²SCAN with spin–orbit coupling", "program": "dft", "known_error": "In our tests on 11 semiconductors with no atom heavier than tellurium, r²SCAN's split-off energies were typically 5% under the measured ones (in Carrier and Wei, arXiv:cond-mat/0403409), while its gaps are usually too narrow, and its spin splittings have had only one test against measurement (Sakano et al., arXiv:1205.3005)."}, "notes": ["The bands, and so the gap, were made self-consistent with spin–orbit coupling, with no atom moved.", "Coordinates of k are in the reciprocal axes of the conventional cell.", "The remaining notes are on the crystal's structure and ground state.", "The ground state's band edges weren't searched for again with spin–orbit coupling, so its gap with that may be too wide. The ground state's two gaps alone don't show whether spin–orbit coupling has inverted the bands.", "With spin–orbit coupling a gap in r²SCAN+rVV10 is usually too narrow, unless the bands are inverted, so it needn't be nearer the real one than the gap without."], "caution": "Some of these results are doubtful; see the notes after them.", "values": {"r²SCAN_gap_without_the_coupling_eV": 0.46, "r²SCAN_gap_with_the_coupling_eV": 0.24, "valence_top_at": "near k = (0.27, 0.02, 0)", "conduction_bottom_at": "near k = (0.02, 0.02, 0)", "valence_spin_splitting_meV": 2, "conduction_spin_splitting_meV": 5}, "structure": {"cell": {"a": 10.024}, "sites": [["La", "12a", 0.375, 0, 0.25], ["Cu", "12b", 0.875, 0, 0.25], ["Bi", "16c", 0.0805, 0.0805, 0.0805]], "relaxed_in": "r²SCAN+rVV10", "starting_structure": "a calculated one from the Materials Project"}, "ground_state": {"method": "r²SCAN+rVV10", "program": "dft", "energy_above_hull_meV_per_atom": 8, "magnetic_order": "none"}, "notes_on_the_results": {"notes": ["In so narrow a gap the coupling may have inverted the bands, which this calculation doesn't check.", "Without the coupling, neither edge is a threefold level that lies clear of the other bands, so no split-off energy is given.", "Spins at the valence edge: the band's two branches lie 2.2 meV apart. The edge lies 0.170 Å⁻¹ from Γ, where time reversal makes them meet, and 89 meV higher than the band there. That is more than the splitting, so the edge has been moved by something else, and no linear coefficient describes it.", "Spins at the conduction edge: the band's two branches lie 4.7 meV apart. The edge lies 0.018 Å⁻¹ from Γ, where time reversal makes them meet, and 2.4 meV lower than the band there. At Γ the level is fourfold, or nearly, so no one linear coefficient describes it. In the directions that were tried, a step of 0.004 Å⁻¹ parts the two levels nearest the gap as an α of up to 0.13 eV Å would, which doesn't count.", "The remaining notes are on the crystal's structure and ground state.", "In r²SCAN+rVV10, a gap as narrow as this crystal's is often half the real one, or less."]}, "run_times": {"this_property": ["r²SCAN single point, 2 runs (20 atoms): 20 s (3×3×3 k-mesh) and 39 s (5×5×5 k-mesh) on 4 vCPUs (AMD EPYC).", "r²SCAN single point with band energies (20 atoms, 4×4×4 k-mesh, bands at 20 k-points): 22 s on 16 vCPUs (AMD EPYC).", "r²SCAN single point with band energies (20 atoms, 4×4×4 k-mesh, bands at 9 k-points): 52 s on 4 vCPUs (AMD EPYC).", "r²SCAN+SOC single point with band energies (20 atoms, 3×3×3 k-mesh, with a search for the band edges over many further k-points): 1.9 min on 16 vCPUs (AMD EPYC).", "Together these used 44 vCPU-minutes."]}}